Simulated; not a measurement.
{"material": "amorphous Ti₁₉Nb₁₁Te₇₀ oxide", "family": "optical oxide films and glasses", "design": {"base": "Te", "second": "Ti", "second_percent": 19, "third": "Nb", "third_percent": 11, "fourth": null, "fourth_percent": 0}, "nominal_atomic_percent": {"Nb": 3.6, "O": 67.27, "Te": 22.91, "Ti": 6.22}, "method": "One cell of this glass, which learned potentials quenched from the melt and DFT then relaxed. One cell's values scatter about the glass's. Springs kept the hot anions from pairing. So fast a quench leaves more disorder than a real glass has, and the composition may really crystallise or unmix. VASP then calculated the cells in r²SCAN+rVV10 at one k-point, without spin. A cell counts as relaxed if no force is over 0.15 eV/Å. A learned potential proposes how the ions follow a strain or a field, and directions in which it slides are pinned. That can leave one cell's modulus a fifth too high. The moduli are Voigt's averages, an upper bound. Neighbours are counted within 1.32 times the cation's usual distance to its three nearest anions, and their means are over the cations. The mean bond length averages each kind of bond's median. The formation energy is from the elements' crystals and molecules, whose runs had their own cutoff and k-meshes, with no correction. The electrons' responses are plain r²SCAN's. The spectrum is of independent electrons on a finer mesh, with the empty bands raised by HSE06's shift. Tauc's line is fitted where α is 30,000 to 200,000 per cm, and no gap is given where it ends well below the cells' lowest transitions. The index is at 633 nm, from ε∞ in a finite field, with that spectrum's dispersion.", "check_against_measurements": {"summary": "Against measurements on dense films and bulk glasses of oxides and oxynitrides, this method's mean error, and its root-mean-square error in a change, were: density 1% low and 5% (45 cases); Young's modulus 18% low and 21% (29 cases); index 1% high and 3% (34 cases); dielectric constant κ 3% low and 37% (76 cases); Tauc gap 13% low and 23% (31 cases, and 1 with no value). Over amorphous materials of all sorts, they were 1% high and 2% for 50 bond lengths, and 1% high and 13% for 53 coordination numbers. No formation energy or thermal conductivity was compared.", "properties": {"density": {"bar": "met", "least_change_taken_as_resolved": "12%"}, "Young's modulus": {"bar": "missed, with an error in a change of 21% (23% among films), against a bar of 11% and 64% for predicting no change", "least_change_taken_as_resolved": "26%"}, "refractive index": {"bar": "missed, with an error in a change of 4.1% among films, against a bar of 3.5% and 19% for predicting no change", "least_change_taken_as_resolved": "7%"}, "dielectric constant κ": {"bar": "missed, with an error in a change of 37% (45% among films), against a bar of 15% and 90% for predicting no change", "least_change_taken_as_resolved": "57%"}, "Tauc gap": {"bar": "missed, with an error in a change of 23%, against a bar of 9% and 39% for predicting no change", "least_change_taken_as_resolved": "26%"}, "mean bond length": {"bar": "missed, with an error in a change of 2.7% among films, against a bar of 2% and 22% for predicting no change", "least_change_taken_as_resolved": "4%"}, "mean coordination number": {"bar": "missed, with an error in a change of 13% (15% among films), against a bar of 10% and 69% for predicting no change", "least_change_taken_as_resolved": "17%"}}}, "atoms_in_the_cell": {"Nb": 4, "O": 68, "Te": 23, "Ti": 6}, "density_g_per_cm3": 5.142, "youngs_modulus_gpa": 56.47, "mean_coordination": 4.515, "mean_bond_length_angstrom": 1.949, "formation_energy_ev_per_atom": -1.736, "static_dielectric_constant": 24.572, "refractive_index": 2.221, "tauc_gap_ev": 3.398, "bulk_modulus_gpa": 37.721, "shear_modulus_gpa": 22.579, "electronic_dielectric_constant": 4.636, "hse06_gap_between_levels_at_gamma_ev": 3.636, "failures": [], "structure_from_the_learned_potential": {"cubic_cell_side_angstrom": 11.368, "positions_angstrom": {"Nb": [[6.632, 8.521, 1.947], [9.693, 3.34, 9.512], [6.621, 3.472, 11.068], [1.331, 1.609, 6.498]], "O": [[1.316, 10.488, 1.487], [7.697, 3.625, 9.13], [5.198, 5.824, 8.717], [7.943, 0.159, 4.829], [1.996, 5.235, 8.746], [7.546, 6.858, 2.1], [1.289, 8.236, 0.239], [0.202, 1.008, 5.126], [5.379, 10.627, 9.914], [4.217, 1.58, 8.261], [8.942, 2.553, 5.068], [9.3, 1.477, 9.106], [9.861, 5.211, 10.103], [0.724, 3.523, 5.799], [5.669, 1.989, 10.592], [11.314, 8.474, 2.771], [1.974, 3.018, 7.816], [1.252, 3.757, 2.565], [11.351, 0.214, 10.62], [0.302, 8.117, 5.648], [8.589, 2.827, 11.36], [6.586, 11.212, 7.046], [10.464, 10.992, 3.15], [2.352, 0.035, 6.791], [9.241, 6.782, 5.541], [0.449, 9.765, 8.061], [9.479, 11.181, 6.901], [5.116, 6.311, 5.359], [11.341, 3.03, 10.494], [10.418, 8.013, 9.734], [9.283, 4.818, 1.491], [4.16, 4.45, 6.682], [2.983, 6.192, 11.051], [6.941, 4.651, 6.642], [1.281, 6.376, 3.623], [4.838, 4.511, 11.259], [6.925, 5.45, 10.502], [2.327, 7.937, 9.041], [4.999, 7.536, 1.416], [5.997, 10.361, 1.24], [0.237, 1.082, 7.947], [11.148, 6.214, 7.536], [5.553, 8.559, 3.648], [5.126, 8.816, 7.554], [3.789, 10.767, 2.666], [3.109, 7.812, 5.042], [10.638, 1.887, 1.545], [1.506, 10.132, 4.325], [1.938, 5.603, 6.021], [5.354, 1.057, 3.916], [3.022, 1.953, 5.354], [7.172, 8.643, 0.002], [8.087, 4.981, 4.012], [10.122, 7.179, 0.878], [10.581, 3.724, 7.959], [2.869, 2.252, 10.321], [5.732, 2.33, 6.148], [8.09, 0.859, 1.962], [2.771, 10.744, 9.387], [7.676, 9.575, 9.005], [3.633, 0.288, 0.382], [3.345, 2.057, 2.323], [2.754, 8.408, 2.646], [3.284, 4.41, 3.957], [8.186, 6.6, 8.38], [8.11, 9.419, 2.808], [10.623, 4.701, 4.092], [6.752, 3.327, 1.558]], "Te": [[10.22, 7.701, 6.827], [3.528, 3.3, 8.871], [9.047, 6.91, 10.365], [0.856, 0.269, 3.447], [1.397, 6.696, 10.091], [5.553, 4.24, 5.388], [9.26, 4.438, 5.457], [11.03, 8.916, 0.94], [3.047, 9.767, 1.118], [4.97, 6.323, 10.642], [7.047, 10.45, 10.731], [3.587, 6.503, 6.573], [9.251, 6.178, 2.781], [4.173, 7.271, 3.359], [4.555, 0.884, 5.679], [3.083, 3.91, 2.14], [0.657, 1.677, 0.237], [4.93, 0.82, 1.993], [10.393, 11.211, 8.764], [2.312, 9.697, 7.857], [6.855, 9.316, 7.264], [8.15, 1.131, 6.444], [8.811, 2.807, 1.917]], "Ti": [[7.002, 5.28, 8.471], [4.058, 0.61, 9.919], [1.204, 4.738, 4.279], [0.836, 4.664, 7.379], [1.212, 8.242, 4.084], [8.652, 11.092, 3.216]]}}, "structure_relaxed_by_dft": {"cubic_cell_side_angstrom": 11.477, "positions_angstrom": {"Nb": [[6.688, 8.667, 1.994], [9.839, 3.36, 9.623], [6.75, 3.497, 11.152], [1.376, 1.625, 6.564]], "O": [[1.321, 10.562, 1.489], [7.828, 3.634, 9.226], [5.295, 5.889, 8.841], [7.914, 0.237, 4.952], [1.963, 5.289, 8.821], [7.596, 6.983, 2.16], [1.321, 8.286, 0.259], [0.241, 1.026, 5.188], [5.482, 10.797, 10.065], [4.256, 1.574, 8.36], [9.035, 2.601, 5.132], [9.439, 1.514, 9.181], [9.976, 5.237, 10.227], [0.742, 3.553, 5.87], [5.727, 2.075, 10.668], [11.445, 8.541, 2.767], [2.031, 3.046, 7.87], [1.208, 3.74, 2.646], [0.03, 0.218, 10.629], [0.324, 8.181, 5.69], [8.718, 2.817, 11.46], [6.69, 11.374, 7.243], [10.504, 11.061, 3.315], [2.402, 0.056, 6.895], [9.34, 6.899, 5.554], [0.469, 9.946, 8.115], [9.544, 11.363, 6.975], [5.131, 6.353, 5.422], [11.467, 3.023, 10.626], [10.575, 7.991, 9.787], [9.278, 4.885, 1.501], [4.197, 4.503, 6.749], [3.122, 6.294, 11.02], [6.97, 4.653, 6.721], [1.275, 6.43, 3.678], [4.976, 4.577, 11.421], [7.047, 5.457, 10.566], [2.235, 8.006, 9.049], [5.031, 7.776, 1.475], [6.068, 10.504, 1.232], [0.231, 1.116, 7.987], [11.245, 6.231, 7.491], [5.58, 8.683, 3.732], [5.139, 9.029, 7.663], [3.812, 10.901, 2.644], [3.125, 7.86, 5.077], [10.71, 1.741, 1.469], [1.482, 10.218, 4.363], [1.981, 5.625, 6.06], [5.342, 1.134, 3.859], [3.028, 1.926, 5.355], [7.361, 8.795, 0.094], [8.178, 5.01, 4.039], [10.223, 7.257, 0.851], [10.736, 3.757, 8.068], [2.895, 2.229, 10.393], [5.704, 2.34, 6.155], [8.177, 0.879, 2.075], [2.849, 10.781, 9.442], [7.681, 9.637, 9.169], [3.645, 0.272, 0.355], [3.343, 2.099, 2.303], [2.777, 8.519, 2.708], [3.276, 4.449, 3.941], [8.304, 6.585, 8.454], [8.08, 9.587, 2.971], [10.73, 4.745, 4.162], [6.918, 3.29, 1.55]], "Te": [[10.338, 7.752, 6.841], [3.568, 3.268, 8.965], [9.199, 6.947, 10.469], [0.789, 0.234, 3.52], [1.465, 6.737, 10.166], [5.588, 4.291, 5.47], [9.351, 4.453, 5.478], [11.177, 8.963, 0.941], [3.051, 9.851, 1.152], [5.112, 6.355, 10.734], [7.146, 10.574, 10.891], [3.595, 6.549, 6.598], [9.273, 6.216, 2.794], [4.229, 7.401, 3.392], [4.591, 0.896, 5.605], [3.007, 3.941, 2.152], [0.655, 1.632, 0.225], [4.905, 0.858, 1.935], [10.518, 11.359, 8.818], [2.314, 9.803, 7.894], [6.886, 9.468, 7.422], [8.186, 1.161, 6.578], [8.899, 2.791, 1.905]], "Ti": [[7.114, 5.296, 8.558], [4.082, 0.561, 9.988], [1.199, 4.782, 4.341], [0.836, 4.698, 7.447], [1.22, 8.294, 4.109], [8.685, 11.229, 3.369]]}}, "run_times": ["melt and quench on the learned potential PET-MAD-S 1.6 (with VASP's single points, to correct its pressure), 6 runs (97 to 101 atoms): 6,287 to 6,856 s each on 4 vCPUs (AMD EPYC).", "r²SCAN+rVV10 relaxation in VASP, 6 runs (97 to 101 atoms): 455 to 1,359 s each on 16 vCPUs (AMD EPYC, Intel Xeon).", "r²SCAN response to a field in VASP, 4 runs (97 to 101 atoms): 1,001 to 2,672 s each on 16 vCPUs (AMD EPYC, Intel Xeon).", "r²SCAN+rVV10 force constants in VASP, 4 runs (97 to 101 atoms): 464 to 1,013 s each on 16 vCPUs (AMD EPYC).", "r²SCAN+rVV10 elastic constants in VASP, 6 runs (97 to 101 atoms): 994 to 1,680 s each on 16 vCPUs (AMD EPYC, Intel Xeon).", "HSE06 levels in VASP, 4 runs (97 to 101 atoms): 161 to 318 s each on 16 vCPUs (AMD EPYC, Intel Xeon).", "r²SCAN optical spectrum in VASP, 4 runs (97 to 101 atoms): 341 to 917 s each on 16 vCPUs (AMD EPYC, Intel Xeon)."]}